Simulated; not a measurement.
{"formula": "CsNa2LiF4", "space_group": "Cmcm", "property": "refractive index and optical absorption", "method": {"name": "r²SCAN by independent particles, moved to HSE06's gap, without excitons, local fields, phonons or spin–orbit coupling", "program": "dft", "known_error": "In our tests on 54 crystals with direct gaps over 1.2 eV, it missed the refractive index measured below the gap by 3% on average, while Abbe numbers were about a quarter too high, and absorption near the edge was often only half the measured."}, "notes": ["The onsets rest on HSE06's gap, which is too narrow in such halides, and leave out excitons, which lower a real edge and so take back part of that error. In our tests on five, that gap lay from 1.5 eV under the measured edge of absorption to 0.3 above it.", "The remaining notes are on the crystal's structure and ground state.", "The gap of a halide in r²SCAN is typically 25 to 35% too narrow, by our tests."], "values": {"refractive_index_at_long_wavelengths": 1.43, "electronic_permittivity": 2.05, "refractive_index_at_589_nm": 1.44, "refractive_index_at_589_nm_by_polarisation": {"along a": 1.45, "along b": 1.44, "along c": 1.43}, "birefringence_at_long_wavelengths": 0.012, "birefringence_at_589_nm": 0.012, "abbe_number": 86, "onset_of_direct_absorption_at_1_per_μm_eV": 8.32, "onset_above_band_gap_eV": 0.08, "onset_of_direct_absorption_at_10_per_μm_eV": 8.98, "direct_absorption_at_589_nm_per_μm": 0, "efficiency_of_an_ideal_solar_cell_0.5_μm_thick_by_direct_absorption_percent": 0.0}, "structure": {"cell": {"a": 3.495, "b": 11.928, "c": 11.397}, "sites": [["Cs", "4c", 0, 0.0999, 0.25], ["Na", "8f", 0, 0.3655, 0.0446], ["Li", "4c", 0, 0.8309, 0.25], ["F", "4a", 0, 0, 0], ["F", "4c", 0, 0.3968, 0.25], ["F", "8f", 0, 0.2478, 0.6126]], "relaxed_in": "r²SCAN", "starting_structure": "a calculated one from the Alexandria database"}, "ground_state": {"method": "r²SCAN", "program": "dft", "energy_above_hull_meV_per_atom": 46, "magnetic_order": "none"}, "notes_on_the_results": {"notes": ["Every transition is moved up by 1.24 eV, which makes the least direct gap 8.25 eV, as in HSE06. That is also its band gap.", "The transition across r²SCAN's least direct gap, at Γ, is allowed: its Kane energy 2|p|²/m is 1.64 eV, as a mean over polarisations (0.00 along a, 0.00 along b and 4.9 along c).", "Some polarisation reaches 1 per μm at 8.26 eV, and at 8.47 eV all of them do, a spread of 0.21 eV. By axis, it is first reached at 8.47 eV along a, 8.41 eV along b and 8.26 eV along c.", "Up to 15 eV, the mean ε₂, smoothed by 0.1 eV, has peaks of 1.1 at 10.1 eV, 2.0 at 11.3 eV and 2.0 at 13.3 eV."]}, "run_times": {"this_property": ["HSE06 single point with band energies (16 atoms, 24 k-points, bands at 4 k-points): 16 s on 16 vCPUs (Intel Xeon).", "r²SCAN single point with independent-particle optics (16 atoms, 80 k-points, 40-point k-mesh for the optics, 116 bands, k·p interpolation between the k-points): 87 s on 4 vCPUs (Intel Xeon).", "r²SCAN single point with independent-particle optics (16 atoms, 80 k-points, 1 k-point for the optics, 38 empty bands): 28 s on 4 vCPUs (Intel Xeon).", "Together these used 12 vCPU-minutes."]}}